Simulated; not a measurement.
{"material": "amorphous SiO₂/largely crystalline HfO₂ with an oxide layer of 50% Eu and 50% Zr", "family": "dipole layers between amorphous silica and largely crystalline hafnia", "design": {"dopant": "Zr", "codopant": "Eu", "share": 50}, "added_cations_1e14_per_cm2": {"Eu": 3.63, "Zr": 3.63}, "method": "Learned potentials made this structure. NEP89 quenched the two films, and PET-MAD relaxed them, and then, with every mass set to 25 u, melted the middle of the stack at 5000 K, held it at 3200 K for 4.5 ps, cooled it to 1400 K in 9 ps and then to 100 K, and relaxed it. r²SCAN in VASP at 420 eV (PAW, Γ point, dipole correction) then relaxed it for up to 12 steps, towards 0.12 eV/Å. Atoms tagged 0 stayed where the potentials put them, and those tagged 2 moved as one body. A threshold shift is the vacuum step of a blank, which is the same stack with a layer of HfO₂, less this stack's. The learned potential is poor for open 4f shells, so it melted Y in place of Eu, and only the DFT relaxation tells the two apart. There Eu is trivalent, with its 4f electrons held in the core, so their levels are left out of the gap. Our DFT code has no PAW file of Eu, Gd or Yb with 4f in the core, so VASP calculated these cells. The undoped ones are our DFT code's.", "check_against_measurements": "This method missed its check: for six elements, differences between mean shifts were 0.32 V off, where 0.25 was allowed and predicting no change gives 0.44. That supports a large change's direction, and not its size. The other quantities are unchecked. No measured shift was compared for Eu. No measured shift was compared for Zr.", "limits": "There is no silicon channel, gate metal or fixed charge, and the layer was put at the interface by hand. The potentials have no explicit long-range electrostatics. PET-MAD's energies favour large dipoles more than r²SCAN's do, so it probably exaggerates differences between layers. The slab's free faces can set its gap. The melt's height is fixed by an assumed volume for each oxide, which the added thickness mostly repeats.", "note": "This is one small glass. Its step scatters from glass to glass by 0.6 to 1.2 V, depending on the layer, so only the mean of many is a prediction. A state's shares are of its weight inside VASP's PAW spheres, and another division would give other shares.", "zero_of_the_shifts": "The blank only adds HfO₂ to HfO₂, which should shift nothing, yet its vacuum step lies 0.26 ± 0.05 V from that of the stack with no layer, for an unknown cause. So the zero of these shifts is unsure by about that much, and those from the blank were mostly more negative than the measured ones.", "threshold_shift_of_all_cells_V": {"mean": -0.274, "standard_error": 0.07, "cells": 127, "mean_from_the_stack_with_no_layer": -0.013}, "r2SCAN": {"vacuum_step_hafnia_less_silica_eV": -1.316, "slab_gap_eV": 4.118, "highest_filled_state_shares": {"Si": 0.0, "O": 0.93, "Hf": 0.01, "Zr": 0.0, "Eu": 0.05}, "lowest_empty_state_shares": {"Si": 0.0, "O": 0.13, "Hf": 0.17, "Zr": 0.63, "Eu": 0.07}, "threshold_shift_V": -0.525, "largest_force_left_eV_per_angstrom": 0.163, "dopants": {"Eu": {"effective_coordination_number": 5.79, "oxygen_bond_angstrom": 2.312, "share_of_its_oxygens_on_Si": 0.41, "share_of_its_oxygens_on_Hf": 0.55}, "Zr": {"effective_coordination_number": 5.32, "oxygen_bond_angstrom": 2.096, "share_of_its_oxygens_on_Si": 0.25, "share_of_its_oxygens_on_Hf": 0.65}}, "Si_O_Si_bridges": 42, "oxygens_on_one_Si": 12, "O_O_bonds": 0}, "structure_from_the_learned_potentials": {"cell_angstrom": [10.5, 10.5, 29.0], "elements": "Si O O O O Si Si O O O Si O Si O O Si Si O Si Si O O O O O O O Si O O Si O O O O O O O Si O Si Si O O Si O Si O O O O Si O O O O Si O O O Si O O Si O O Si O O Si Si Si O O O O Hf O O Hf Hf O O O O O Hf O O O O O Hf O O O Hf O O O O O O Hf O O Hf Hf Hf O O O O O Hf O O Hf Hf Hf O O Hf O O Hf O O O O Hf Hf O O Hf O Hf O Hf Hf O Hf Hf O O Zr Zr O O Zr O Eu Eu O O Zr O O O O Eu O O Eu O O", "tags": "1111101001001000110101010100110100111100100110101001001000011110010110111121112112111211121211222122111121221212211111122222212121221122221222221111111111111111111111", "positions_angstrom": [[8.605, 4.566, 11.672], [6.99, 7.864, 12.654], [2.572, 8.488, 10.627], [8.57, 9.767, 12.322], [7.081, 4.943, 11.97], [1.683, 9.349, 5.844], [9.215, 6.725, 9.595], [3.358, 4.165, 8.44], [4.925, 0.256, 5.601], [8.546, 7.945, 10.433], [9.61, 0.079, 6.028], [5.833, 0.377, 8.068], [3.417, 1.854, 11.354], [0.012, 7.313, 8.72], [5.95, 8.423, 5.272], [5.747, 9.278, 8.338], [8.325, 1.914, 9.962], [2.309, 2.901, 11.885], [7.364, 8.308, 6.116], [6.267, 1.252, 12.021], [2.105, 6.207, 7.687], [8.955, 5.231, 18.242], [8.967, 1.576, 5.85], [9.845, 1.333, 13.224], [4.511, 8.769, 7.393], [5.263, 8.819, 9.81], [7.072, 8.589, 7.699], [4.584, 9.181, 5.798], [9.484, 0.894, 10.5], [2.12, 5.693, 18.159], [1.116, 0.447, 8.149], [4.867, 2.163, 12.034], [8.209, 4.13, 6.54], [3.106, 8.949, 5.121], [9.547, 7.314, 12.85], [3.873, 4.937, 12.387], [6.908, 1.302, 10.531], [5.783, 10.254, 12.418], [8.014, 2.541, 6.772], [8.266, 6.064, 8.441], [8.467, 8.176, 12.058], [0.682, 6.831, 7.315], [0.907, 7.991, 6.237], [0.606, 9.839, 11.967], [5.655, 8.714, 12.851], [1.533, 2.036, 8.134], [9.774, 0.294, 12.006], [8.243, 2.182, 8.344], [1.907, 5.069, 10.376], [2.145, 10.183, 7.156], [6.48, 2.259, 6.364], [1.883, 9.895, 11.009], [10.131, 0.107, 7.586], [10.202, 5.732, 6.659], [7.115, 2.103, 13.08], [7.892, 6.78, 5.947], [8.597, 5.654, 6.891], [3.987, 2.076, 7.174], [8.492, 9.428, 5.708], [9.491, 5.604, 10.731], [2.365, 4.534, 11.878], [3.862, 6.524, 9.576], [8.674, 3.268, 10.718], [5.31, 1.259, 6.805], [0.48, 10.253, 5.15], [3.592, 1.939, 9.76], [3.064, 2.584, 8.372], [1.372, 10.474, 9.626], [4.518, 7.816, 12.0], [2.675, 5.5, 9.007], [4.063, 7.88, 10.408], [8.816, 7.834, 16.416], [1.837, 0.481, 18.175], [1.392, 7.249, 14.502], [1.913, 9.376, 22.066], [8.484, 2.794, 17.914], [3.62, 9.57, 18.304], [0.144, 7.978, 19.926], [8.911, 9.376, 22.064], [1.814, 1.744, 19.71], [1.896, 6.896, 19.805], [3.663, 9.05, 23.878], [3.743, 0.269, 20.053], [4.334, 2.211, 15.378], [0.116, 2.784, 19.347], [1.908, 1.404, 21.864], [9.053, 6.644, 19.772], [0.216, 5.524, 20.272], [3.694, 5.462, 20.201], [5.412, 4.125, 22.064], [8.745, 0.126, 18.282], [8.913, 4.128, 22.067], [5.366, 6.947, 19.747], [7.117, 2.816, 20.034], [3.662, 1.357, 23.818], [0.161, 6.609, 23.829], [3.664, 10.489, 22.348], [7.582, 0.894, 15.565], [7.162, 6.608, 23.824], [1.913, 4.128, 22.063], [0.144, 0.406, 20.236], [2.176, 3.082, 17.675], [5.655, 0.438, 18.036], [5.412, 1.619, 19.746], [0.165, 3.798, 23.877], [3.519, 6.998, 16.035], [5.412, 7.904, 23.454], [0.161, 10.491, 22.348], [7.175, 4.238, 18.584], [7.161, 3.798, 23.879], [10.376, 2.516, 15.92], [0.161, 9.052, 23.877], [8.91, 1.404, 21.867], [1.984, 8.291, 18.102], [6.022, 1.914, 16.297], [7.068, 0.252, 20.189], [7.324, 8.56, 16.319], [7.12, 9.406, 18.456], [8.845, 1.603, 19.656], [8.911, 7.904, 23.455], [8.913, 6.656, 21.87], [3.663, 6.608, 23.826], [5.411, 2.653, 23.454], [5.41, 1.403, 21.868], [0.162, 1.358, 23.82], [3.672, 4.324, 18.499], [7.16, 9.049, 23.878], [7.184, 5.497, 20.199], [5.41, 6.651, 21.87], [10.333, 8.485, 16.364], [8.912, 2.653, 23.453], [1.911, 7.905, 23.458], [9.3, 4.358, 13.179], [5.449, 3.036, 18.023], [0.162, 5.243, 22.355], [5.413, 9.375, 22.062], [3.663, 5.242, 22.353], [7.163, 1.357, 23.825], [10.264, 5.964, 14.08], [7.162, 5.24, 22.352], [1.911, 6.656, 21.873], [1.912, 2.653, 23.45], [7.163, 10.491, 22.351], [3.662, 3.799, 23.878], [8.746, 7.868, 18.1], [5.513, 7.389, 15.918], [8.67, 2.211, 14.635], [8.762, 6.573, 15.444], [5.449, 5.575, 18.157], [10.424, 3.789, 17.466], [3.663, 8.018, 19.936], [5.822, 4.092, 13.427], [2.437, 1.458, 16.103], [3.627, 2.822, 19.863], [0.482, 5.3, 16.079], [1.554, 7.027, 16.477], [7.023, 3.426, 15.401], [2.977, 0.348, 11.744], [5.297, 8.288, 17.976], [5.018, 8.544, 14.328], [3.361, 6.669, 13.737], [3.49, 10.16, 16.44], [7.07, 8.043, 19.925], [0.114, 9.516, 18.43], [1.471, 5.255, 12.998], [5.385, 5.879, 14.678]]}, "structure_after_r2SCAN": {"cell_angstrom": [10.5, 10.5, 29.0], "elements": "Si O O O O Si Si O O O Si O Si O O Si Si O Si Si O O O O O O O Si O O Si O O O O O O O Si O Si Si O O Si O Si O O O O Si O O O O Si O O O Si O O Si O O Si O O Si Si Si O O O O Hf O O Hf Hf O O O O O Hf O O O O O Hf O O O Hf O O O O O O Hf O O Hf Hf Hf O O O O O Hf O O Hf Hf Hf O O Hf O O Hf O O O O Hf Hf O O Hf O Hf O Hf Hf O Hf Hf O O Zr Zr O O Zr O Eu Eu O O Zr O O O O Eu O O Eu O O", "tags": "1111101001001000110101010100110100111100100110101001001000011110010110111121112112111211121211222122111121221212211111122222212121221122221222221111111111111111111111", "positions_angstrom": [[8.524, 4.628, 11.599], [7.025, 7.929, 12.636], [2.568, 8.451, 10.677], [8.57, 9.858, 12.266], [7.001, 5.047, 11.802], [1.683, 9.349, 5.844], [9.202, 6.76, 9.578], [3.358, 4.165, 8.44], [4.925, 0.256, 5.601], [8.519, 8.004, 10.371], [9.61, 0.079, 6.028], [5.833, 0.377, 8.068], [3.413, 1.841, 11.311], [0.012, 7.313, 8.72], [5.95, 8.423, 5.272], [5.747, 9.278, 8.338], [8.335, 1.937, 9.947], [2.274, 2.875, 11.816], [7.364, 8.308, 6.116], [6.269, 1.268, 11.972], [2.105, 6.207, 7.687], [8.908, 5.561, 17.994], [8.967, 1.576, 5.85], [9.882, 1.418, 13.199], [4.511, 8.769, 7.393], [5.245, 8.84, 9.799], [7.072, 8.589, 7.699], [4.584, 9.181, 5.798], [9.543, 0.974, 10.485], [2.055, 5.997, 17.939], [1.116, 0.447, 8.149], [4.861, 2.167, 11.971], [8.209, 4.13, 6.54], [3.106, 8.949, 5.121], [9.577, 7.408, 12.729], [3.782, 4.959, 12.268], [6.933, 1.284, 10.495], [5.779, 10.283, 12.377], [8.014, 2.541, 6.772], [8.266, 6.064, 8.441], [8.467, 8.267, 11.99], [0.682, 6.831, 7.315], [0.907, 7.991, 6.237], [0.613, 9.888, 11.974], [5.672, 8.746, 12.82], [1.533, 2.036, 8.134], [9.798, 0.367, 11.993], [8.243, 2.182, 8.344], [1.838, 5.072, 10.332], [2.145, 10.183, 7.156], [6.48, 2.259, 6.364], [1.88, 9.876, 11.003], [10.131, 0.107, 7.586], [10.202, 5.732, 6.659], [7.117, 2.152, 13.003], [7.892, 6.78, 5.947], [8.597, 5.654, 6.891], [3.987, 2.076, 7.174], [8.492, 9.428, 5.708], [9.482, 5.647, 10.718], [2.277, 4.517, 11.827], [3.862, 6.516, 9.57], [8.634, 3.31, 10.684], [5.31, 1.259, 6.805], [0.48, 10.253, 5.15], [3.609, 1.908, 9.728], [3.064, 2.584, 8.372], [1.382, 10.425, 9.607], [4.588, 7.817, 11.94], [2.675, 5.5, 9.007], [4.07, 7.876, 10.388], [8.735, 8.04, 16.16], [1.822, 0.836, 17.902], [1.323, 7.372, 14.284], [1.87, 9.721, 21.762], [8.483, 3.122, 17.704], [3.57, 9.928, 18.018], [0.11, 8.302, 19.625], [8.868, 9.721, 21.761], [1.799, 2.069, 19.45], [1.856, 7.254, 19.527], [3.62, 9.395, 23.575], [3.687, 0.624, 19.78], [4.357, 2.585, 15.059], [0.096, 3.104, 19.144], [1.865, 1.749, 21.561], [9.014, 6.976, 19.493], [0.17, 5.863, 19.985], [3.711, 5.798, 19.893], [5.369, 4.47, 21.761], [8.655, 0.469, 18.033], [8.87, 4.473, 21.764], [5.315, 7.304, 19.47], [7.066, 3.146, 19.751], [3.618, 1.702, 23.515], [0.118, 6.954, 23.526], [3.62, 10.834, 22.044], [7.529, 1.098, 15.484], [7.119, 6.953, 23.52], [1.87, 4.473, 21.759], [0.104, 0.743, 19.952], [2.142, 3.432, 17.44], [5.59, 0.767, 17.794], [5.37, 1.96, 19.487], [0.122, 4.143, 23.574], [3.452, 7.225, 15.908], [5.368, 8.249, 23.151], [0.118, 10.836, 22.045], [7.145, 4.554, 18.302], [7.118, 4.144, 23.576], [10.369, 2.767, 15.767], [0.118, 9.397, 23.574], [8.866, 1.75, 21.564], [1.97, 8.622, 17.812], [5.951, 2.152, 16.102], [7.012, 0.589, 19.917], [7.233, 8.744, 16.081], [7.061, 9.722, 18.17], [8.8, 1.922, 19.405], [8.868, 8.25, 23.152], [8.87, 7.001, 21.567], [3.62, 6.953, 23.523], [5.368, 2.998, 23.15], [5.366, 1.748, 21.564], [0.118, 1.703, 23.517], [3.627, 4.644, 18.226], [7.117, 9.394, 23.575], [7.112, 5.832, 19.893], [5.366, 6.996, 21.567], [10.247, 8.7, 16.048], [8.869, 2.998, 23.15], [1.868, 8.25, 23.155], [9.171, 4.424, 13.132], [5.396, 3.379, 17.769], [0.119, 5.588, 22.052], [5.37, 9.72, 21.759], [3.62, 5.587, 22.05], [7.12, 1.702, 23.522], [10.213, 6.036, 13.95], [7.119, 5.585, 22.049], [1.868, 7.001, 21.57], [1.869, 2.998, 23.147], [7.12, 10.836, 22.048], [3.619, 4.144, 23.575], [8.703, 8.194, 17.847], [5.492, 7.394, 15.883], [8.661, 2.386, 14.534], [8.67, 6.716, 15.271], [5.455, 5.972, 17.779], [10.38, 4.093, 17.302], [3.61, 8.359, 19.677], [5.736, 4.145, 13.314], [2.338, 1.856, 15.768], [3.586, 3.17, 19.592], [0.435, 5.533, 15.892], [1.489, 7.289, 16.253], [7.038, 3.623, 15.29], [2.993, 0.334, 11.704], [5.228, 8.643, 17.754], [4.989, 8.557, 14.26], [3.343, 6.758, 13.616], [3.449, 10.553, 16.178], [7.018, 8.383, 19.643], [0.062, 9.861, 18.087], [1.362, 5.174, 12.964], [5.26, 5.89, 14.64]]}, "run_times": ["melt and quench of 2 cells with the learned potential PET-MAD, 64 runs (166 atoms): 3,130 to 5,239 s each on 4 vCPUs (AMD EPYC, Intel Xeon).", "r²SCAN relaxation in VASP, 128 runs (166 atoms): 823 to 12,157 s each on 16 vCPUs (AMD EPYC, Intel Xeon).", "HSE06 single point in VASP, 4 runs (166 atoms): 1,653 to 2,322 s each on 16 vCPUs (AMD EPYC, Intel Xeon)."]}